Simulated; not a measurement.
{"material": "amorphous Sc₀.₉Zr₀.₁O₁.₅₅ on GaN", "family": "amorphous insulators on GaN and silicon carbide", "design": {"channel": "GaN", "host": "Sc", "guest": "Zr", "share": 0.1, "nitrogen": 0}, "what": "one cell of amorphous Sc₀.₉Zr₀.₁O₁.₅₅", "formula": "Sc36Zr4O62", "method": "Quenched from the melt with the learned potential PET-MAD, which also gave the vibrations, and relaxed with its cell in r²SCAN (our DFT code). The gap with vibrations is from one snapshot, so its difference from the gap at rest is noisy. A gap is at Γ. It passes over one filled level for every 20 anions, and up to as many empty ones that are spread over fewer than ten atoms. Our DFT code is version 0.2.0, and VASP is version 6.6.1, in our patched build r10. PET-MAD gives forces in two ways, as the gradient of its energy and by a quicker direct prediction, which needn't agree with it. This cell was quenched with the gradient, and the glasses in the method's own check against measurements with the direct forces. The optical permittivity is from r²SCAN in VASP.", "check_against_measurements": {"summary": "Barriers for holes were compared with 18 photoemission values from three groups, mostly of simple oxides on GaN. A change of insulator within one group's values was 0.63 eV off, against 1.03 eV for predicting no change, but among the metal oxides alone it was hardly better than predicting no change. Barriers for electrons failed the same check (1.6 eV off, no better than no change), and oxynitrides, the interface's own dipole and the other properties are unchecked.", "properties": {"barrier for holes": {"bar": "missed, with an error in a change of 0.63 eV, where 0.5 was allowed and predicting no change gives 1.03", "least_change_taken_as_resolved": "0.65 eV"}}, "failed": {"barrier for electrons": "an error in a change of 1.63 eV, against a bar of 0.50 and 1.60 for predicting no change"}}, "known_limit": "Against 12 measured cases on GaN and SiC, ten of this method's conduction edges were within about 0.8 eV, as often high as low. MgO's was about 3 eV too low, and that of an oxide of Al and Ti 1.5 eV too high. So a change in the barrier for electrons between insulators was no better than predicting none.", "caveats": ["By our own rule, a cell is partly crystallised if its cations' strongest Bragg peak is over half a perfect crystal's. Glassy ones have 0.15 to 0.4 of it, and some lie between.", "The hybrid's gaps of these glasses can miss those of real films by about 2 eV either way. Silica's is 9.9 eV against a measured 8.9 (Afanas'ev and Stesmans, 2000), and MgO's barriers on GaN are 2.3 eV for holes and 0.1 for electrons, against a measured 1.2 and 2.8 (Supardan and colleagues, 2019)."], "quench_ps": 14.1, "partly_crystallised": false, "density_g_cm3": 3.952, "optical_permittivity_zz": 4.298, "gap_ev": {"r2scan": 4.156, "hse06": 5.289, "dielectric_dependent_pbe0": 5.886, "dielectric_dependent_pbe0_with_vibrations": 5.821}, "cations": {"Sc": {"anions_around": 5.972, "median_bond_angstrom": 2.113}, "Zr": {"anions_around": 6.0, "median_bond_angstrom": 2.078}}, "largest_force_left_ev_angstrom": 0.031, "structure_from_learned_potential": {"lattice_angstrom": [[10.777, 0.0, 0.0], [0.0, 10.777, 0.0], [0.0, 0.0, 10.777]], "sites_fractional": [["Sc", 0.006, 0.5041, 0.1028], ["Sc", 0.6057, 0.8479, 0.0044], ["O", 0.6597, 0.1976, 0.0159], ["Sc", 0.2565, 0.3579, 0.1583], ["Sc", 0.276, 0.0766, 0.3151], ["O", 0.1959, 0.0048, 0.731], ["O", 0.6492, 0.9418, 0.1598], ["Sc", 0.0102, 0.9196, 0.3523], ["O", 0.7718, 0.7326, 0.9987], ["O", 0.4037, 0.963, 0.2528], ["Sc", 0.8981, 0.7808, 0.1394], ["O", 0.6134, 0.4939, 0.9064], ["O", 0.1434, 0.9637, 0.2293], ["Sc", 0.2662, 0.3971, 0.8558], ["Sc", 0.1932, 0.8739, 0.5895], ["Sc", 0.5978, 0.5735, 0.4863], ["Sc", 0.3456, 0.6265, 0.6102], ["Zr", 0.0584, 0.433, 0.6012], ["O", 0.3001, 0.7019, 0.2285], ["O", 0.0124, 0.8457, 0.528], ["Sc", 0.1663, 0.6316, 0.3568], ["O", 0.7845, 0.8639, 0.6475], ["O", 0.375, 0.4319, 0.2939], ["O", 0.4487, 0.4697, 0.5417], ["O", 0.7668, 0.6452, 0.4561], ["Zr", 0.8522, 0.4995, 0.3635], ["O", 0.5292, 0.663, 0.3332], ["O", 0.5689, 0.9448, 0.4589], ["Sc", 0.8426, 0.8141, 0.8466], ["O", 0.3522, 0.2439, 0.6165], ["Sc", 0.1396, 0.6861, 0.8501], ["Sc", 0.5165, 0.338, 0.0032], ["O", 0.6915, 0.2507, 0.7581], ["Sc", 0.5881, 0.8593, 0.6642], ["Sc", 0.7998, 0.2249, 0.1522], ["O", 0.0572, 0.6743, 0.029], ["O", 0.9131, 0.3521, 0.4783], ["O", 0.8514, 0.594, 0.1921], ["O", 0.263, 0.7616, 0.7178], ["Sc", 0.3182, 0.3641, 0.4638], ["Sc", 0.4429, 0.6288, 0.91], ["O", 0.1351, 0.2812, 0.7547], ["O", 0.8666, 0.4522, 0.9647], ["O", 0.8432, 0.8704, 0.3043], ["Sc", 0.0598, 0.9878, 0.859], ["O", 0.8348, 0.6466, 0.7474], ["O", 0.9178, 0.185, 0.9877], ["O", 0.5191, 0.7807, 0.8311], ["O", 0.6507, 0.1686, 0.262], ["O", 0.2151, 0.5195, 0.5208], ["Sc", 0.4631, 0.0947, 0.5355], ["O", 0.9031, 0.3571, 0.2303], ["Sc", 0.9967, 0.3243, 0.8781], ["Sc", 0.0579, 0.0798, 0.11], ["O", 0.1296, 0.4855, 0.2416], ["O", 0.9916, 0.5768, 0.4866], ["Sc", 0.5108, 0.0695, 0.1347], ["O", 0.3638, 0.4759, 0.0277], ["O", 0.6008, 0.4325, 0.1576], ["Sc", 0.5042, 0.347, 0.6855], ["O", 0.5086, 0.7197, 0.5726], ["O", 0.9045, 0.3755, 0.7173], ["O", 0.1125, 0.5196, 0.7716], ["O", 0.1534, 0.2096, 0.23], ["O", 0.2763, 0.7545, 0.4674], ["O", 0.1411, 0.2959, 0.4939], ["O", 0.4221, 0.2965, 0.8505], ["Sc", 0.7497, 0.2844, 0.5644], ["Sc", 0.4404, 0.5805, 0.1959], ["Sc", 0.8835, 0.7146, 0.5748], ["Zr", 0.7668, 0.4828, 0.7925], ["O", 0.2876, 0.0139, 0.4944], ["O", 0.6657, 0.4606, 0.6404], ["O", 0.916, 0.1041, 0.243], ["O", 0.7915, 0.1075, 0.4925], ["O", 0.3723, 0.5262, 0.7706], ["O", 0.9502, 0.9212, 0.0166], ["O", 0.9196, 0.0816, 0.7611], ["O", 0.687, 0.4169, 0.3963], ["O", 0.4647, 0.9894, 0.6966], ["Sc", 0.0054, 0.2296, 0.363], ["Sc", 0.1925, 0.804, 0.1181], ["Sc", 0.901, 0.0069, 0.5926], ["Sc", 0.7098, 0.9981, 0.3363], ["O", 0.5442, 0.6745, 0.0674], ["O", 0.1851, 0.0049, 0.9891], ["O", 0.7085, 0.9492, 0.8684], ["O", 0.4655, 0.9747, 0.9845], ["O", 0.3976, 0.2048, 0.3775], ["O", 0.2901, 0.7513, 0.9563], ["Sc", 0.3607, 0.9162, 0.8459], ["Sc", 0.1908, 0.1567, 0.6197], ["O", 0.0549, 0.7518, 0.2625], ["O", 0.0215, 0.8188, 0.7887], ["Sc", 0.7038, 0.5616, 0.0672], ["Zr", 0.7598, 0.1261, 0.8727], ["Sc", 0.4376, 0.8169, 0.3797], ["Sc", 0.5435, 0.3136, 0.3088], ["O", 0.1284, 0.376, 0.0032], ["O", 0.0454, 0.0758, 0.4786], ["O", 0.417, 0.2386, 0.1294], ["O", 0.5763, 0.2422, 0.5366]]}, "structure_after_r2scan": {"lattice_angstrom": [[10.774, 0.096, 0.17], [0.096, 10.675, 0.25], [0.17, 0.25, 10.878]], "sites_fractional": [["Sc", 0.0017, 0.5149, 0.1023], ["Sc", 0.6211, 0.8451, 0.9907], ["O", 0.6715, 0.1967, 0.0197], ["Sc", 0.248, 0.3755, 0.1669], ["Sc", 0.3074, 0.0821, 0.3022], ["O", 0.1837, 0.9955, 0.7316], ["O", 0.6984, 0.9265, 0.1439], ["Sc", 0.0194, 0.9309, 0.3464], ["O", 0.7855, 0.7345, 0.9913], ["O", 0.4449, 0.9659, 0.2555], ["Sc", 0.8622, 0.8097, 0.1514], ["O", 0.6145, 0.4909, 0.9042], ["O", 0.171, 0.9696, 0.2303], ["Sc", 0.27, 0.3965, 0.8712], ["Sc", 0.1917, 0.8807, 0.5771], ["Sc", 0.5787, 0.5653, 0.4785], ["Sc", 0.3281, 0.6207, 0.6029], ["Zr", 0.0345, 0.4601, 0.5915], ["O", 0.28, 0.6945, 0.2062], ["O", 0.0155, 0.8458, 0.5258], ["Sc", 0.1559, 0.64, 0.3478], ["O", 0.7767, 0.8648, 0.6331], ["O", 0.3695, 0.4342, 0.2948], ["O", 0.4329, 0.4592, 0.5447], ["O", 0.7426, 0.6363, 0.434], ["Zr", 0.8349, 0.4937, 0.3521], ["O", 0.5095, 0.667, 0.3318], ["O", 0.5695, 0.9484, 0.478], ["Sc", 0.8204, 0.7836, 0.8096], ["O", 0.3348, 0.2372, 0.6284], ["Sc", 0.1351, 0.6816, 0.8419], ["Sc", 0.5208, 0.3388, 0.0065], ["O", 0.6982, 0.2668, 0.7668], ["Sc", 0.5791, 0.851, 0.6559], ["Sc", 0.8127, 0.2123, 0.153], ["O", 0.0776, 0.6653, 0.022], ["O", 0.9035, 0.3597, 0.477], ["O", 0.8435, 0.6012, 0.1873], ["O", 0.2322, 0.7451, 0.696], ["Sc", 0.3045, 0.3598, 0.4694], ["Sc", 0.4551, 0.6333, 0.8978], ["O", 0.1509, 0.2557, 0.8111], ["O", 0.8629, 0.4621, 0.9597], ["O", 0.8401, 0.8705, 0.3566], ["Sc", 0.0448, 0.9856, 0.8716], ["O", 0.8453, 0.627, 0.7025], ["O", 0.9288, 0.1784, 0.9866], ["O", 0.5891, 0.7529, 0.8209], ["O", 0.6605, 0.1605, 0.2635], ["O", 0.2, 0.5233, 0.5134], ["Sc", 0.4461, 0.0914, 0.5534], ["O", 0.8952, 0.3514, 0.2281], ["Sc", 0.0042, 0.342, 0.8836], ["Sc", 0.083, 0.0903, 0.1145], ["O", 0.1143, 0.4852, 0.2478], ["O", 0.9756, 0.588, 0.4584], ["Sc", 0.5471, 0.0636, 0.129], ["O", 0.3666, 0.4721, 0.0276], ["O", 0.5989, 0.4352, 0.1539], ["Sc", 0.4947, 0.3419, 0.6904], ["O", 0.4936, 0.7161, 0.569], ["O", 0.9118, 0.3669, 0.7204], ["O", 0.1065, 0.5057, 0.7739], ["O", 0.1653, 0.2172, 0.244], ["O", 0.268, 0.7513, 0.4539], ["O", 0.1226, 0.3036, 0.519], ["O", 0.4256, 0.2913, 0.8612], ["Sc", 0.7392, 0.2846, 0.5614], ["Sc", 0.4355, 0.5914, 0.1917], ["Sc", 0.8616, 0.7343, 0.5198], ["Zr", 0.761, 0.4722, 0.7794], ["O", 0.3107, 0.9899, 0.4717], ["O", 0.6541, 0.4595, 0.6344], ["O", 0.9377, 0.0985, 0.2512], ["O", 0.8009, 0.1142, 0.4926], ["O", 0.3696, 0.5302, 0.7738], ["O", 0.9871, 0.9247, 0.0599], ["O", 0.9338, 0.0921, 0.7509], ["O", 0.6706, 0.4016, 0.3976], ["O", 0.4493, 0.9722, 0.7087], ["Sc", 0.0103, 0.232, 0.3732], ["Sc", 0.1706, 0.8086, 0.1045], ["Sc", 0.9097, 0.005, 0.5949], ["Sc", 0.7115, 0.0069, 0.3692], ["O", 0.5456, 0.6769, 0.0576], ["O", 0.1954, 0.0094, 0.9802], ["O", 0.7365, 0.9564, 0.865], ["O", 0.4828, 0.9745, 0.9844], ["O", 0.403, 0.2094, 0.3949], ["O", 0.3004, 0.7662, 0.9288], ["Sc", 0.3425, 0.9479, 0.869], ["Sc", 0.1645, 0.1707, 0.6575], ["O", 0.0406, 0.7649, 0.2556], ["O", 0.0006, 0.8197, 0.8117], ["Sc", 0.7093, 0.5608, 0.0551], ["Zr", 0.7754, 0.1338, 0.872], ["Sc", 0.4351, 0.828, 0.3952], ["Sc", 0.5356, 0.3101, 0.2944], ["O", 0.1255, 0.3834, 0.0182], ["O", 0.0564, 0.0743, 0.4826], ["O", 0.4334, 0.2261, 0.1454], ["O", 0.5734, 0.2193, 0.5738]]}, "run_times": ["r²SCAN and HSE06 on the channel's crystal in our DFT code (4 atoms): 11 s on 16 vCPUs (Intel Xeon).", "melt and quench of the insulator on the channel with PET-MAD, 10 runs (284 atoms): 748 to 1,883 s each on 16 vCPUs (AMD EPYC, Intel Xeon).", "r²SCAN relaxation of the stack in our DFT code, 10 runs (374 atoms): 295 to 834 s each on 16 vCPUs (Intel Xeon).", "melt, quench and vibrations of the glass with PET-MAD, on its energy's gradient, 6 runs (102 atoms): 2,835 to 3,327 s each on 4 vCPUs (AMD EPYC).", "r²SCAN relaxation of the glass in our DFT code, 6 runs (102 atoms): 79 to 308 s each on 16 vCPUs (AMD EPYC, Intel Xeon).", "levels of the glass in our DFT code, once with HSE06 and twice with dielectric-dependent PBE0, 6 runs (102 atoms): 194 to 347 s each on 16 vCPUs (AMD EPYC, Intel Xeon)."]}